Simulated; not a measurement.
{"formula": "YInO3", "space_group": "Pnma", "property": "lattice thermal conductivity", "of": {"temperature_K": 300}, "method": {"name": "harmonic phonons by finite displacements in r²SCAN", "program": "Our DFT code for the forces and phonopy 4.13 for the interpolation, with our own scripts for the force constants and sums", "known_error": "In our tests of r²SCAN, 11 of 136 crystals with a measured structure had an imaginary mode, and in 7 crystals whose lowest mode was at 20i to 73i cm⁻¹, VASP's lay within 9 cm⁻¹ of it."}, "notes": ["Wavevectors q are in the reciprocal axes of the conventional cell.", "The remaining notes are on the crystal's structure and ground state.", "The gap in r²SCAN is typically 20 to 30% too narrow, by our tests."], "caution": "The crystal's structure or ground state is in some doubt; see the notes after the results.", "values": {"conductivity_W_per_m_K": null}, "structure": {"cell": {"a": 5.808, "b": 8.118, "c": 5.484}, "sites": [["Y", "4c", 0.0649, 0.25, 0.477], ["In", "4a", 0, 0, 0], ["O", "4c", 0.4309, 0.25, 0.6431], ["O", "8d", 0.1914, 0.5745, 0.6873]], "relaxed_in": "r²SCAN", "starting_structure": "a calculated one from the Materials Cloud three-dimensional crystals database, as copied in the data set Massive Atomic Diversity"}, "ground_state": {"method": "r²SCAN", "program": "our DFT code", "energy_above_hull_meV_per_atom": 44, "magnetic_order": "none"}, "notes_on_the_results": {"notes": ["No conductivity was calculated, since the Boltzmann equation needs every phonon to be real.", "There are imaginary modes at 1 of the 8 wavevectors that were calculated. The lowest calculated mode is 30i cm⁻¹ at q = (1/2, 0, 1/2). It has 51% of its kinetic energy on Y, 31% on O and 18% on In, and moves the atoms mostly along b. O moves furthest. So the crystal would distort at 0 K, unless zero-point motion prevents it. Heat can make such a structure stable, which harmonic phonons can't show.", "The remaining notes are on the crystal's structure and ground state.", "Another structure of this formula, a measured one (COD 4031663) in space group P6_3cm, lies 40 meV per atom below the crystal."]}, "run_times": {"this_property": ["Our DFT code, r²SCAN single point (20 atoms, 64 k-points): 18 s on 4 vCPUs (AMD EPYC).", "Our DFT code, r²SCAN single point, 80 runs: from 8 s (20 atoms, 64 k-points) to 42 s (40 atoms, 32 k-points) on 16 vCPUs (AMD EPYC), summing to 27 min.", "Our DFT code, r²SCAN DFPT permittivity and Born charges with their ground state (20 atoms, 36 k-points, further k-points of its own for the field's response): 11 s on 16 vCPUs (AMD EPYC).", "phonopy, phonon spectrum and thermal properties from given force constants (20 atoms): 4 s on 4 vCPUs (AMD EPYC).", "phonopy, phonon density of states from given force constants (20 atoms): 2 s on 4 vCPUs (AMD EPYC).", "Together these used 7.2 vCPU-hours."]}}